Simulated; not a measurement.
{"formula": "InAsO3", "space_group": "R3m", "property": "band gap under pressure", "method": {"name": "r²SCAN, from cells of slightly less and more volume with the shape and atoms relaxed, at 0 K", "program": "dft", "known_error": "In our tests of r²SCAN on nine mostly stiff crystals without moments, the gap's dE/d ln V was on average 1.0 eV from the measured one and its dE/dP 7 meV per GPa, though a soft crystal's error per GPa can be many times that."}, "notes": ["The remaining notes are on the crystal's structure and ground state.", "The gap in r²SCAN is typically 20 to 30% too narrow, by our tests."], "values": {"gap_slope_with_pressure_meV_per_GPa": 121, "gap_slope_with_log_volume_eV": -9.8, "least_direct_gap_slope_with_log_volume_eV": -11.5, "hydrostatic_bulk_modulus_GPa": 81.2}, "structure": {"cell": {"a": 5.813, "c": 7.986}, "sites": [["In", "3a", 0, 0, 0], ["As", "3a", 0, 0, 0.3554], ["O", "9b", 0.1885, 0.8115, 0.8898]], "relaxed_in": "r²SCAN", "starting_structure": "a calculated one from the Alexandria database"}, "ground_state": {"method": "r²SCAN", "program": "dft", "energy_above_hull_meV_per_atom": 39, "band_gap_eV": 3.4, "magnetic_order": "none"}, "notes_on_the_results": {"notes": ["With 2% less and more volume (steps of 0.02 in ln V), and the shape and atoms relaxed, the pressure changes by +1.69 and −1.56 GPa, which is a bulk modulus of 81.2 GPa. Each 1% of volume changes a by 0.16% and c by 0.67%.", "The r²SCAN gap changes by +198 meV when squeezed and by −194 meV when stretched, so dE/d ln V is −9.80 eV and dE/dP is 120.7 meV per GPa.", "The least direct gap changes by +234 meV when squeezed and by −228 meV when stretched, so its dE/d ln V is −11.54 eV and its dE/dP is 142.0 meV per GPa."]}, "run_times": {"this_property": ["r²SCAN relaxation in a fixed cell, 5 runs (5 atoms, 500 k-points): from 13 s (3 steps) to 19 s (5 steps) on 4 vCPUs (AMD EPYC), summing to 79 s.", "r²SCAN single point with band energies, 3 runs (5 atoms, 112 k-points, bands at 36 k-points): 6 s each on 4 vCPUs (AMD EPYC), summing to 18 s.", "Together these used 6.5 vCPU-minutes."]}}